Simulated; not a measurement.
{"material": "amorphous Al₂Zr₂O₇ on Si", "family": "amorphous insulators on silicon, germanium and other cubic channels", "design": {"channel": "Si", "host": "Al", "guest": "Zr", "share": 0.5, "nitrogen": 0}, "what": "one periodic stack of amorphous Al₂Zr₂O₇ and Si(001), with two interfaces", "formula": "Al22Zr22O93Si88", "method": "A stack is periodic, with two abrupt interfaces on Si(001), and has no native oxide, interlayer, hydrogen or fixed charge. The insulator has just enough extra anions to take the electrons of the faces' cut bonds. The insulator was melted and quenched between the faces by the learned potential PET-MAD, with every mass set to 25 u, under restraints that keep the channel whole, its back bonds free of anions, the anions apart and the film unpolarised. Then r²SCAN relaxed it for up to about eight steps at one k-point, with the channel's inner planes held, and lined up the two sides by the potentials at their atoms. The insulator's edges are medians over 6 cells of the glass alone, which PET-MAD quenched and r²SCAN relaxed. They are from PBE0 with 1/ε∞ of exact exchange, in one snapshot of PET-MAD's zero-point and 300 K vibrations. The channel's edges are HSE06's at r²SCAN's lattice, with the valence edge raised as spin–orbit coupling raises r²SCAN's. The code is our DFT code, but for the channel's lattice and spin–orbit shift and the glass's ε∞, which are VASP's.", "check_against_measurements": {"summary": "This method failed its check, against internal photoemission from one group on 12 channels and photoemission from seven groups on silicon. Between channels, a change in the insulator's conduction edge over the channel's valence edge was 0.68 eV off (root mean square), where 0.5 was allowed and predicting no change gives 0.70. A change of insulator was 0.69 eV off for electrons, against 0.64, and 0.87 for holes, against 0.92. Without silica, both were about twice as far off as predicting no change. Against internal photoemission, the conduction edges of insulators other than silica lay 0.5 eV too low on silicon, on average, and 0.5 eV too high on germanium. Barriers for holes were 0.7 eV too high on average, and Al₂O₃'s and HfO₂'s on silicon 0.9 to 2.3 eV too high. Nine of the alloy channels weren't compared, SiGe among them. The channel's gap, which the barrier for electrons subtracts, is unchecked, as are the density, the permittivity and the bonds.", "properties": {}}, "caveats": ["The potential feels no long-range field, and it sets where the ions near the interface end up, and so the interface's dipole. Melting eight pairs again in r²SCAN moved their mean barriers by up to 0.7 eV, and the standard errors leave that out.", "A stack has a gap if r²SCAN gives it over 0.3 eV at its one k-point. The others are averaged in, and the mean is unsound if they are the majority.", "By our own rule, a cell is partly crystallised if its cations' strongest Bragg peak is over half a perfect crystal's. Glassy ones have 0.15 to 0.4 of it, and some lie between.", "The hybrid's gaps of these glasses can miss those of real films by about 2 eV either way. Silica's is 9.9 eV against a measured 8.9 (Afanas'ev and Stesmans, 2000)."], "against_photoemission": "This very pair wasn't compared. In the check's Al₂O₃ on Si, the insulator's conduction edge over the channel's valence edge is 1.37 eV below the median of 4 series of measurements (whose values span 0.6 eV), and the barrier for holes is 1.87 eV above the median of 6 series of measurements (whose values span 1.0 eV). In the check's Al₂Hf₂O₇ on Si, the insulator's conduction edge over the channel's valence edge is 0.76 eV below one group's measured value, and the barrier for holes is 1.77 eV above one group's measured value. In the check's AlLaO₃ on Si, the insulator's conduction edge over the channel's valence edge is within 0.1 eV of one group's measured value, and the barrier for holes is 0.36 eV above what follows from that group's gap of the insulator. In the check's ZrO₂ on Si, the insulator's conduction edge over the channel's valence edge is 0.57 eV below the median of 3 series of measurements (whose values span 1.0 eV), and the barrier for holes is 0.30 eV above the median of 3 series of measurements (whose values span 0.6 eV). This design may miss by another amount.", "this_stack": {"electron_barrier_ev": 0.958, "hole_barrier_ev": 4.26, "r2scan_gap_at_one_k_point_ev": 0.923}, "mean_of_all_stacks": {"electron_barrier_ev": 1.27, "hole_barrier_ev": 3.947, "percent_with_a_gap": 100.0}, "partly_crystallised": false, "strongest_bragg_peak_of_the_cations": 0.236, "mean_atom_of_the_channel_faces": {"bonds_to_insulator_anions": 2.0, "bonds_to_insulator_cations": 0.0, "bonds_along_the_face": 0.0, "share_with_under_four_bonds": 0.0}, "largest_force_left_ev_angstrom": 0.062, "quench_ps": 14.4, "structure_from_learned_potential": {"lattice_angstrom": [[10.88, 0.0, 0.0], [0.0, 10.88, 0.0], [0.0, 0.0, 30.869]], "sites_fractional": [["Si", 0.0035, 0.015, 0.4357], ["Si", 0.1925, 0.2368, 0.4462], ["Si", 0.9724, 0.4793, 0.4415], ["Si", 0.2532, 0.7804, 0.4393], ["Si", 0.4659, 0.9791, 0.4385], ["Si", 0.7605, 0.2728, 0.4428], ["Si", 0.5014, 0.5198, 0.4383], ["Si", 0.7125, 0.7335, 0.4386], ["Si", 0.1106, 0.3757, 0.3953], ["Si", 0.3588, 0.1349, 0.4019], ["Si", 0.1188, 0.8806, 0.3926], ["Si", 0.3592, 0.6291, 0.397], ["Si", 0.6164, 0.3751, 0.3979], ["Si", 0.8616, 0.1288, 0.3961], ["Si", 0.6107, 0.8753, 0.3943], ["Si", 0.8682, 0.628, 0.3993], ["Si", 0.9931, 0.2467, 0.3515], ["Si", 0.2502, 0.0055, 0.3524], ["Si", 0.9957, 0.7467, 0.353], ["Si", 0.2445, 0.4966, 0.3531], ["Si", 0.4933, 0.247, 0.3548], ["Si", 0.7445, 0.9975, 0.3526], ["Si", 0.4925, 0.7444, 0.3515], ["Si", 0.7475, 0.4991, 0.3536], ["Si", 0.125, 0.125, 0.3084], ["Si", 0.375, 0.375, 0.3084], ["Si", 0.125, 0.625, 0.3084], ["Si", 0.375, 0.875, 0.3084], ["Si", 0.625, 0.125, 0.3084], ["Si", 0.875, 0.375, 0.3084], ["Si", 0.625, 0.625, 0.3084], ["Si", 0.875, 0.875, 0.3084], ["Si", 0.0, 0.0, 0.2643], ["Si", 0.25, 0.25, 0.2643], ["Si", 0.0, 0.5, 0.2643], ["Si", 0.25, 0.75, 0.2643], ["Si", 0.5, 0.0, 0.2643], ["Si", 0.75, 0.25, 0.2643], ["Si", 0.5, 0.5, 0.2643], ["Si", 0.75, 0.75, 0.2643], ["Si", 0.125, 0.375, 0.2203], ["Si", 0.375, 0.125, 0.2203], ["Si", 0.125, 0.875, 0.2203], ["Si", 0.375, 0.625, 0.2203], ["Si", 0.625, 0.375, 0.2203], ["Si", 0.875, 0.125, 0.2203], ["Si", 0.625, 0.875, 0.2203], ["Si", 0.875, 0.625, 0.2203], ["Si", 0.0, 0.25, 0.1762], ["Si", 0.25, 0.0, 0.1762], ["Si", 0.0, 0.75, 0.1762], ["Si", 0.25, 0.5, 0.1762], ["Si", 0.5, 0.25, 0.1762], ["Si", 0.75, 0.0, 0.1762], ["Si", 0.5, 0.75, 0.1762], ["Si", 0.75, 0.5, 0.1762], ["Si", 0.125, 0.125, 0.1322], ["Si", 0.375, 0.375, 0.1322], ["Si", 0.125, 0.625, 0.1322], ["Si", 0.375, 0.875, 0.1322], ["Si", 0.625, 0.125, 0.1322], ["Si", 0.875, 0.375, 0.1322], ["Si", 0.625, 0.625, 0.1322], ["Si", 0.875, 0.875, 0.1322], ["Si", 0.0019, 0.9963, 0.0874], ["Si", 0.2547, 0.2506, 0.0874], ["Si", 0.0068, 0.4927, 0.0869], ["Si", 0.2615, 0.7447, 0.0875], ["Si", 0.5025, 0.995, 0.0886], ["Si", 0.7563, 0.2484, 0.0875], ["Si", 0.5037, 0.4958, 0.0853], ["Si", 0.7605, 0.7439, 0.0891], ["Si", 0.1386, 0.3763, 0.0401], ["Si", 0.3842, 0.1256, 0.0448], ["Si", 0.1371, 0.8727, 0.0459], ["Si", 0.3875, 0.6266, 0.0386], ["Si", 0.6378, 0.3718, 0.0415], ["Si", 0.8848, 0.1278, 0.0422], ["Si", 0.6367, 0.8709, 0.0476], ["Si", 0.8851, 0.6199, 0.0435], ["Si", 0.0311, 0.2314, 0.997], ["Si", 0.2372, 0.0228, 0.0029], ["Si", 0.04, 0.7224, 0.0037], ["Si", 0.2468, 0.5199, 0.9928], ["Si", 0.5337, 0.2208, 0.0003], ["Si", 0.7378, 0.0145, 0.0032], ["Si", 0.5474, 0.7319, 0.9984], ["Si", 0.7473, 0.5157, 0.9965], ["O", 0.6171, 0.2987, 0.6305], ["Zr", 0.91, 0.5833, 0.561], ["O", 0.1594, 0.6729, 0.8126], ["O", 0.8542, 0.9574, 0.617], ["O", 0.2437, 0.3454, 0.7074], ["O", 0.3076, 0.337, 0.8542], ["O", 0.8439, 0.4837, 0.7895], ["Al", 0.4589, 0.4575, 0.6195], ["O", 0.3774, 0.3184, 0.612], ["Al", 0.6954, 0.2862, 0.6795], ["O", 0.5372, 0.9878, 0.7135], ["O", 0.0769, 0.9933, 0.8997], ["O", 0.1046, 0.6094, 0.5592], ["O", 0.5005, 0.7418, 0.5523], ["O", 0.4791, 0.2846, 0.9578], ["Zr", 0.2787, 0.9273, 0.8984], ["O", 0.0197, 0.0594, 0.8147], ["O", 0.9951, 0.3074, 0.6531], ["O", 0.8417, 0.9896, 0.7522], ["O", 0.2261, 0.7616, 0.8928], ["Zr", 0.4515, 0.3904, 0.7351], ["O", 0.8148, 0.1851, 0.5944], ["O", 0.3568, 0.7928, 0.7352], ["Al", 0.1197, 0.3529, 0.7446], ["O", 0.1074, 0.114, 0.4511], ["O", 0.366, 0.9943, 0.6089], ["Zr", 0.4008, 0.1675, 0.8263], ["O", 0.5303, 0.8155, 0.9552], ["O", 0.1284, 0.429, 0.7935], ["O", 0.9376, 0.9542, 0.4766], ["O", 0.3461, 0.5906, 0.6103], ["O", 0.482, 0.7777, 0.6549], ["O", 0.3613, 0.2335, 0.7647], ["O", 0.8319, 0.5488, 0.8728], ["O", 0.7387, 0.7795, 0.4875], ["Al", 0.5383, 0.6245, 0.7821], ["O", 0.1259, 0.5057, 0.6473], ["Zr", 0.1836, 0.3004, 0.6362], ["Al", 0.6662, 0.1882, 0.8604], ["O", 0.5662, 0.456, 0.784], ["Al", 0.8279, 0.6986, 0.8494], ["O", 0.0315, 0.5106, 0.4884], ["O", 0.4548, 0.4884, 0.6767], ["O", 0.4082, 0.9912, 0.7936], ["Zr", 0.2135, 0.9877, 0.6536], ["Al", 0.0861, 0.3916, 0.5261], ["O", 0.5521, 0.4798, 0.8802], ["O", 0.7131, 0.0585, 0.8861], ["Zr", 0.5749, 0.5969, 0.5259], ["O", 0.8153, 0.4758, 0.614], ["Zr", 0.7523, 0.7899, 0.7567], ["O", 0.306, 0.4735, 0.9474], ["Al", 0.1168, 0.6666, 0.8685], ["O", 0.2208, 0.829, 0.5629], ["Zr", 0.9326, 0.1289, 0.644], ["O", 0.4634, 0.4911, 0.4885], ["Al", 0.1954, 0.5398, 0.5975], ["O", 0.1766, 0.3884, 0.5759], ["O", 0.6266, 0.1062, 0.9843], ["O", 0.1351, 0.6197, 0.9834], ["Zr", 0.6325, 0.9148, 0.9124], ["O", 0.6752, 0.6603, 0.8196], ["O", 0.6422, 0.6197, 0.9844], ["O", 0.615, 0.69, 0.738], ["O", 0.7396, 0.8434, 0.6871], ["O", 0.3086, 0.1618, 0.6654], ["O", 0.5655, 0.4733, 0.5764], ["Al", 0.4987, 0.8745, 0.8188], ["O", 0.7827, 0.149, 0.6848], ["Zr", 0.9072, 0.8223, 0.6605], ["Al", 0.1529, 0.3875, 0.8481], ["O", 0.6095, 0.1603, 0.806], ["O", 0.9766, 0.7478, 0.8741], ["O", 0.7146, 0.2288, 0.4911], ["Zr", 0.9297, 0.8874, 0.914], ["O", 0.5104, 0.224, 0.8748], ["O", 0.6092, 0.6255, 0.4526], ["Al", 0.1135, 0.753, 0.5312], ["O", 0.7705, 0.3136, 0.8677], ["O", 0.7831, 0.9448, 0.9583], ["Zr", 0.6832, 0.0903, 0.7511], ["O", 0.132, 0.1216, 0.9871], ["Al", 0.7311, 0.0394, 0.5919], ["O", 0.2577, 0.0854, 0.8581], ["Al", 0.8482, 0.3789, 0.7485], ["O", 0.2609, 0.0115, 0.7193], ["Zr", 0.3442, 0.6659, 0.6869], ["O", 0.2454, 0.7999, 0.6511], ["O", 0.5811, 0.1569, 0.5623], ["O", 0.0284, 0.9622, 0.673], ["Zr", 0.9386, 0.5067, 0.6648], ["O", 0.0844, 0.507, 0.8797], ["O", 0.3663, 0.8732, 0.4534], ["Al", 0.258, 0.1756, 0.7226], ["O", 0.9367, 0.3931, 0.552], ["Al", 0.5907, 0.8924, 0.6696], ["O", 0.092, 0.19, 0.7404], ["O", 0.9952, 0.4403, 0.727], ["O", 0.6393, 0.9059, 0.7903], ["Al", 0.9571, 0.1062, 0.7676], ["O", 0.1765, 0.6453, 0.7315], ["O", 0.6077, 0.0065, 0.6281], ["O", 0.7506, 0.5379, 0.532], ["Al", 0.6394, 0.0998, 0.5127], ["O", 0.9475, 0.7695, 0.5364], ["O", 0.1163, 0.1274, 0.6199], ["Zr", 0.6943, 0.4722, 0.8369], ["O", 0.9882, 0.797, 0.9622], ["O", 0.8159, 0.4624, 0.9542], ["O", 0.471, 0.9214, 0.8737], ["Al", 0.8444, 0.8771, 0.5121], ["Al", 0.2892, 0.686, 0.7763], ["O", 0.0536, 0.2708, 0.867], ["O", 0.9823, 0.2841, 0.9514], ["O", 0.1748, 0.7376, 0.4801], ["Al", 0.3961, 0.9463, 0.7393], ["Zr", 0.738, 0.3573, 0.5751], ["O", 0.7833, 0.4116, 0.6972], ["O", 0.3881, 0.567, 0.7523], ["O", 0.8955, 0.7282, 0.7953], ["O", 0.76, 0.8118, 0.8853], ["O", 0.743, 0.9886, 0.537], ["Zr", 0.4734, 0.1551, 0.6156], ["O", 0.2985, 0.9676, 0.9588], ["O", 0.8662, 0.3754, 0.4515], ["O", 0.5345, 0.0318, 0.4803], ["O", 0.5834, 0.2601, 0.7197], ["Zr", 0.0206, 0.6064, 0.7672], ["Zr", 0.9174, 0.3958, 0.904], ["O", 0.8404, 0.2243, 0.7644], ["O", 0.9221, 0.6723, 0.7092], ["O", 0.9288, 0.6723, 0.6227], ["Zr", 0.3736, 0.8048, 0.594], ["Al", 0.0909, 0.1131, 0.8596], ["O", 0.4308, 0.728, 0.8097], ["Zr", 0.4253, 0.3819, 0.9067], ["O", 0.1821, 0.3018, 0.4929]]}, "structure_after_r2scan": {"lattice_angstrom": [[10.88, 0.0, 0.0], [0.0, 10.88, 0.0], [0.0, 0.0, 30.869]], "sites_fractional": [["Si", 0.0041, 0.015, 0.4362], ["Si", 0.1946, 0.2331, 0.445], ["Si", 0.9729, 0.4783, 0.4414], ["Si", 0.2554, 0.7798, 0.439], ["Si", 0.4659, 0.9776, 0.4382], ["Si", 0.7624, 0.273, 0.4431], ["Si", 0.5012, 0.518, 0.4375], ["Si", 0.7132, 0.7312, 0.439], ["Si", 0.1116, 0.3745, 0.3957], ["Si", 0.359, 0.1332, 0.402], ["Si", 0.1193, 0.8809, 0.3934], ["Si", 0.3592, 0.628, 0.397], ["Si", 0.6169, 0.3733, 0.3984], ["Si", 0.8622, 0.1283, 0.3968], ["Si", 0.6124, 0.8753, 0.3951], ["Si", 0.8697, 0.6284, 0.3999], ["Si", 0.9928, 0.2467, 0.3515], ["Si", 0.2498, 0.0049, 0.3523], ["Si", 0.9967, 0.7474, 0.3529], ["Si", 0.2443, 0.4959, 0.3527], ["Si", 0.4934, 0.2459, 0.3546], ["Si", 0.7451, 0.9976, 0.3526], ["Si", 0.4937, 0.7443, 0.3516], ["Si", 0.7477, 0.499, 0.3538], ["Si", 0.125, 0.125, 0.3084], ["Si", 0.375, 0.375, 0.3084], ["Si", 0.125, 0.625, 0.3084], ["Si", 0.375, 0.875, 0.3084], ["Si", 0.625, 0.125, 0.3084], ["Si", 0.875, 0.375, 0.3084], ["Si", 0.625, 0.625, 0.3084], ["Si", 0.875, 0.875, 0.3084], ["Si", 0.0, 0.0, 0.2643], ["Si", 0.25, 0.25, 0.2643], ["Si", 0.0, 0.5, 0.2643], ["Si", 0.25, 0.75, 0.2643], ["Si", 0.5, 0.0, 0.2643], ["Si", 0.75, 0.25, 0.2643], ["Si", 0.5, 0.5, 0.2643], ["Si", 0.75, 0.75, 0.2643], ["Si", 0.125, 0.375, 0.2203], ["Si", 0.375, 0.125, 0.2203], ["Si", 0.125, 0.875, 0.2203], ["Si", 0.375, 0.625, 0.2203], ["Si", 0.625, 0.375, 0.2203], ["Si", 0.875, 0.125, 0.2203], ["Si", 0.625, 0.875, 0.2203], ["Si", 0.875, 0.625, 0.2203], ["Si", 0.0, 0.25, 0.1762], ["Si", 0.25, 0.0, 0.1762], ["Si", 0.0, 0.75, 0.1762], ["Si", 0.25, 0.5, 0.1762], ["Si", 0.5, 0.25, 0.1762], ["Si", 0.75, 0.0, 0.1762], ["Si", 0.5, 0.75, 0.1762], ["Si", 0.75, 0.5, 0.1762], ["Si", 0.125, 0.125, 0.1322], ["Si", 0.375, 0.375, 0.1322], ["Si", 0.125, 0.625, 0.1322], ["Si", 0.375, 0.875, 0.1322], ["Si", 0.625, 0.125, 0.1322], ["Si", 0.875, 0.375, 0.1322], ["Si", 0.625, 0.625, 0.1322], ["Si", 0.875, 0.875, 0.1322], ["Si", 0.0012, 0.9968, 0.0877], ["Si", 0.2537, 0.2512, 0.0876], ["Si", 0.006, 0.4938, 0.0872], ["Si", 0.2602, 0.7457, 0.0876], ["Si", 0.5016, 0.9959, 0.0889], ["Si", 0.7557, 0.2486, 0.0877], ["Si", 0.5033, 0.4964, 0.0856], ["Si", 0.7589, 0.7454, 0.0894], ["Si", 0.1371, 0.3774, 0.0405], ["Si", 0.383, 0.1263, 0.0451], ["Si", 0.1355, 0.8742, 0.046], ["Si", 0.3866, 0.6276, 0.0391], ["Si", 0.6371, 0.3729, 0.0419], ["Si", 0.8839, 0.128, 0.0423], ["Si", 0.6347, 0.872, 0.0478], ["Si", 0.884, 0.6221, 0.0441], ["Si", 0.0299, 0.2328, 0.9982], ["Si", 0.2353, 0.0247, 0.0038], ["Si", 0.0383, 0.7239, 0.0045], ["Si", 0.2449, 0.5212, 0.9944], ["Si", 0.5322, 0.2226, 0.0012], ["Si", 0.7358, 0.0155, 0.0041], ["Si", 0.5456, 0.7328, 0.9994], ["Si", 0.7464, 0.5181, 0.9982], ["O", 0.6169, 0.2942, 0.6297], ["Zr", 0.9141, 0.5698, 0.558], ["O", 0.1573, 0.6747, 0.8123], ["O", 0.8505, 0.9494, 0.6166], ["O", 0.2416, 0.3441, 0.7075], ["O", 0.3044, 0.339, 0.8546], ["O", 0.8372, 0.4821, 0.7893], ["Al", 0.4616, 0.4544, 0.6197], ["O", 0.3804, 0.3143, 0.6139], ["Al", 0.6949, 0.2829, 0.6788], ["O", 0.5369, 0.9881, 0.7136], ["O", 0.0734, 0.9968, 0.9015], ["O", 0.1098, 0.6039, 0.5589], ["O", 0.5028, 0.7346, 0.554], ["O", 0.4779, 0.2854, 0.958], ["Zr", 0.2751, 0.9303, 0.8993], ["O", 0.0106, 0.0619, 0.8173], ["O", 0.9947, 0.2975, 0.6546], ["O", 0.8387, 0.9916, 0.7538], ["O", 0.2233, 0.765, 0.8929], ["Zr", 0.4515, 0.39, 0.7355], ["O", 0.8149, 0.1789, 0.594], ["O", 0.3572, 0.7941, 0.7357], ["Al", 0.118, 0.3529, 0.7445], ["O", 0.1065, 0.1133, 0.4539], ["O", 0.3667, 0.9928, 0.6093], ["Zr", 0.396, 0.1702, 0.8274], ["O", 0.5263, 0.8141, 0.9555], ["O", 0.1257, 0.4301, 0.7934], ["O", 0.9367, 0.9497, 0.4764], ["O", 0.3473, 0.5872, 0.6126], ["O", 0.4891, 0.7777, 0.655], ["O", 0.3605, 0.2335, 0.7649], ["O", 0.8292, 0.5513, 0.8726], ["O", 0.7376, 0.7678, 0.4899], ["Al", 0.5351, 0.6248, 0.7829], ["O", 0.1198, 0.496, 0.6454], ["Zr", 0.1802, 0.2952, 0.635], ["Al", 0.6629, 0.1895, 0.8616], ["O", 0.5628, 0.4566, 0.7845], ["Al", 0.826, 0.7013, 0.8495], ["O", 0.0312, 0.5105, 0.489], ["O", 0.4614, 0.4873, 0.6771], ["O", 0.4059, 0.9929, 0.7941], ["Zr", 0.212, 0.9843, 0.6538], ["Al", 0.0975, 0.3909, 0.5247], ["O", 0.5485, 0.4805, 0.8798], ["O", 0.7086, 0.0598, 0.8872], ["Zr", 0.5803, 0.5953, 0.5241], ["O", 0.8172, 0.4594, 0.6124], ["Zr", 0.747, 0.789, 0.7574], ["O", 0.3033, 0.475, 0.9483], ["Al", 0.1143, 0.6708, 0.8683], ["O", 0.2209, 0.8239, 0.5638], ["Zr", 0.9307, 0.1215, 0.6432], ["O", 0.4663, 0.4907, 0.4887], ["Al", 0.1983, 0.5356, 0.5977], ["O", 0.1871, 0.3841, 0.5753], ["O", 0.6251, 0.1079, 0.9851], ["O", 0.1331, 0.6207, 0.9844], ["Zr", 0.6289, 0.9152, 0.9136], ["O", 0.6729, 0.6615, 0.8192], ["O", 0.6408, 0.6211, 0.9854], ["O", 0.6086, 0.6902, 0.7379], ["O", 0.741, 0.8417, 0.6881], ["O", 0.2999, 0.1595, 0.6654], ["O", 0.5662, 0.4698, 0.576], ["Al", 0.4946, 0.8755, 0.8198], ["O", 0.782, 0.146, 0.6843], ["Zr", 0.9063, 0.813, 0.6592], ["Al", 0.1494, 0.3908, 0.8483], ["O", 0.611, 0.1637, 0.8067], ["O", 0.9738, 0.7514, 0.8733], ["O", 0.718, 0.2287, 0.4924], ["Zr", 0.9261, 0.8885, 0.9148], ["O", 0.5059, 0.224, 0.8752], ["O", 0.6093, 0.6233, 0.4518], ["Al", 0.1158, 0.7472, 0.5308], ["O", 0.7665, 0.3154, 0.8694], ["O", 0.7799, 0.9447, 0.9589], ["Zr", 0.682, 0.0923, 0.752], ["O", 0.1318, 0.1244, 0.9872], ["Al", 0.731, 0.0343, 0.5906], ["O", 0.2527, 0.0879, 0.8582], ["Al", 0.8458, 0.3792, 0.7483], ["O", 0.2602, 0.0105, 0.7196], ["Zr", 0.3594, 0.6681, 0.687], ["O", 0.2533, 0.7982, 0.6517], ["O", 0.5842, 0.1539, 0.5614], ["O", 0.0272, 0.9544, 0.6718], ["Zr", 0.9349, 0.4994, 0.6632], ["O", 0.0832, 0.5115, 0.8797], ["O", 0.3673, 0.8725, 0.4546], ["Al", 0.2557, 0.1752, 0.7229], ["O", 0.9521, 0.3882, 0.5525], ["Al", 0.5947, 0.8947, 0.6701], ["O", 0.092, 0.1891, 0.7427], ["O", 0.9927, 0.4391, 0.7269], ["O", 0.6354, 0.9055, 0.7909], ["Al", 0.9547, 0.1074, 0.769], ["O", 0.1749, 0.6459, 0.7315], ["O", 0.6086, 0.0058, 0.6278], ["O", 0.7516, 0.5203, 0.5313], ["Al", 0.6429, 0.0963, 0.5114], ["O", 0.9506, 0.7629, 0.536], ["O", 0.1138, 0.1214, 0.6187], ["Zr", 0.6934, 0.4727, 0.8377], ["O", 0.9855, 0.7959, 0.9621], ["O", 0.8149, 0.4671, 0.955], ["O", 0.4677, 0.924, 0.8742], ["Al", 0.8464, 0.8698, 0.5119], ["Al", 0.2864, 0.6868, 0.7759], ["O", 0.0513, 0.2741, 0.8677], ["O", 0.9795, 0.2859, 0.9523], ["O", 0.1801, 0.7334, 0.4804], ["Al", 0.396, 0.9478, 0.7398], ["Zr", 0.7305, 0.3492, 0.5728], ["O", 0.7815, 0.4088, 0.6967], ["O", 0.3869, 0.5677, 0.752], ["O", 0.8922, 0.7273, 0.7946], ["O", 0.7563, 0.8137, 0.8851], ["O", 0.7439, 0.9835, 0.5362], ["Zr", 0.4741, 0.1519, 0.6136], ["O", 0.2975, 0.9697, 0.9594], ["O", 0.8684, 0.3742, 0.4531], ["O", 0.5346, 0.031, 0.4803], ["O", 0.5838, 0.26, 0.7198], ["Zr", 0.0211, 0.6079, 0.7656], ["Zr", 0.9147, 0.3988, 0.9057], ["O", 0.8388, 0.2251, 0.7645], ["O", 0.9226, 0.6685, 0.7076], ["O", 0.9222, 0.6621, 0.6212], ["Zr", 0.3752, 0.8033, 0.5936], ["Al", 0.0863, 0.1158, 0.8613], ["O", 0.4275, 0.728, 0.8103], ["Zr", 0.4219, 0.3843, 0.9078], ["O", 0.1927, 0.3025, 0.4915]]}, "definitions": "The barrier for holes is the channel's valence edge less the insulator's, and that for electrons is the insulator's conduction edge less the channel's. By our own rule, the glass's valence edge passes over one filled level for every 20 anions, which in oxides usually puts it 0.2 to 0.7 eV under the highest, and with nitrogen can put it further. Its conduction edge passes over up to as many empty levels that are spread over fewer than ten atoms.", "run_times": ["r²SCAN and HSE06 on the channel's crystal in our DFT code (8 atoms): 26 s on 16 vCPUs (Intel Xeon).", "melt, quench and vibrations of the glass with PET-MAD, 6 runs (110 atoms): 1,083 to 4,447 s each on 4 vCPUs (AMD EPYC, Intel Xeon).", "r²SCAN relaxation of the glass in our DFT code, 6 runs (110 atoms): 102 to 348 s each on 16 vCPUs (AMD EPYC, Intel Xeon).", "levels of the glass in our DFT code, once with HSE06 and twice with dielectric-dependent PBE0, 6 runs (110 atoms): 188 to 1,112 s each on 16 vCPUs (AMD EPYC, Intel Xeon).", "melt and quench of the insulator on the channel with PET-MAD, 10 runs (225 atoms): 626 to 2,172 s each on 16 vCPUs (AMD EPYC, Intel Xeon).", "r²SCAN relaxation of the stack in our DFT code, 10 runs (225 atoms): 92 to 371 s each on 16 vCPUs (AMD EPYC, Intel Xeon)."]}